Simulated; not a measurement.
{"subject": "Diffusion of one Sn adatom on TiN(111), with a full layer of O in the places of the next N", "series": ["Adatoms on TiN(111), with a full layer of O in the places of the next N, in which the adatom changes"], "substrate": "The cell has Ti₄₈N₃₆O₂₄ and one adatom, in 10.35 × 10.35 Å at 120°, and is 24.7 Å high. The slab was cut from the bulk crystal, with 7 atomic layers, of which 4 are Ti. The lowest 3 are held at the bulk's places. A held layer of O covers its back. Its lattice constants are r²SCAN+rVV10's. The full, ordered layer is an idealised ending. The clean slab was relaxed in each semilocal method, also from one random shake, which found nothing lower by over 0.02 eV.", "method": {"r²SCAN+rVV10": "Plane-wave PAW in the DFT code, with a cutoff of 570 eV (the middle of a smooth one), 3 × 3 k-points centred on Γ, Gaussian smearing of 0.15 eV extrapolated to zero, and a dipole correction. Sites and saddles were run without spin, unless a test of each found a lower magnetic state. Each site and saddle is converged to 0.03 eV/Å on DFT's own forces, and each saddle's DFT curvature along its path is negative or nearly zero, unless a doubt says otherwise. Forces had an SCF tolerance of 1e-6 eV an atom, which is looser than the default. Each energy had the default, and the program's search for lower electronic states.", "rev-vdW-DF2": "Converged in the same way in the same cell, with a cutoff of 510 eV. Its points began at r²SCAN+rVV10's, and it had no search of its own for other sites or paths.", "RPBE": "Converged in the same way in the same cell, with a cutoff of 510 eV. Its points began at r²SCAN+rVV10's, and it had no search of its own for other sites or paths.", "search": "The learned potential PET-MAD-S v1.6.0, corrected to this case's 13 r²SCAN+rVV10 points, proposed the structures. From 6 unlike places it found 2 sites and traced 2 paths between sites. Exchange with the surface's atoms isn't covered. Every energy here is DFT's, but which sites a saddle joins, and the stability of each point in other directions, rest on that corrected potential.", "left_out": "The energies have no zero-point or thermal part, and no spin–orbit coupling. The cell is neutral, and the surface has no defects but those named."}, "known_errors": ["Against 87 measured barriers on flat faces, mostly of metals, r²SCAN+rVV10's median error is 26% (0.08 eV), more often too high than too low, which misses our mark of 20%. Between cases that share an adatom or a substrate and differ by over 0.1 eV, it has the right order in 169 of 186 pairs, with a mean error of 47% of the mean difference. The measurements have errors too, and those of different laboratories sometimes differ severalfold. Only 9 of them aren't on metals (Ge(001), Si(001), TiO2(110), graphene), and there the median error is 31% (0.09 eV), or 26% in PBEsol.", "Against 26 measured adsorption energies of metal atoms, nearly all on metals, r²SCAN+rVV10's median error is 26% (0.53 eV; always guessing the measured median gives 15%), and it binds too strongly in 21. That misses our mark of 10%.", "A harder search from other starts, begun on another potential, was made for 19 random cases of this sort (4 slower ones, on the less symmetric faces above all, had not ended, and may do worse). It changed 1 of 18 barriers by over 0.03 eV (+0.12 eV), and 3 more had a value in only one of the searches. Rearranged structures are only met by chance, and it met one over 0.1 eV below the usual search's lowest in 4 of those cases. In one its lowest site was 0.1 eV (3%) lower.", "Thicker or wider slabs of this sort weren't tried with an adatom."], "meanings": "An adsorption energy is from the clean slab and the free atom, and is negative where the atom binds. A barrier for hopping is the highest saddle on the lowest route that was found from the adatom's lowest site to a copy of it, less that site's energy. A structure counts as rearranged, and not as a site, if an atom of the slab has left its place, or if the adatom lies over 2 Å below where it would touch the slab from above (by covalent radii).", "energies_eV": {"barrier for hopping, in the easiest direction": {"r²SCAN+rVV10": 0.335, "rev-vdW-DF2": 0.279, "RPBE": 0.265}, "adsorption energy": {"r²SCAN+rVV10": -2.983, "rev-vdW-DF2": -3.133, "RPBE": -2.364}}, "agreement_between_methods": ["The barrier for hopping spans 0.070 eV among these 3 methods, or 24% of their mean size.", "The adsorption energy spans 0.769 eV among these 3 methods, or 27% of their mean size.", "They agree on the sign of each energy that more than one of them gives."], "rates_per_second": {"about": "At 25, 100, 250 and 400 °C, for crossing one copy of that saddle from the site that its barrier counts from, by transition-state theory with no tunnelling or recrossing. Every method takes r²SCAN+rVV10's prefactors, which treat the adatom alone, on a held slab, as a quantum harmonic oscillator. The prefactors haven't been checked against measurements, and an error of 0.1 eV in a barrier changes a rate 49-fold at 25 °C and 5.6-fold at 400 °C.", "hopping, in the easiest direction": {"prefactor": "2.6e12, 2.6e12, 2.6e12, 2.6e12 (from vibrations of 3.3, 3.3 and 6.0 THz at the site, and 4.0 and 6.1 THz across the saddle)", "r²SCAN+rVV10": "5.7e6, 7.8e7, 1.6e9, 8.1e9", "rev-vdW-DF2": "5.0e7, 4.5e8, 5.4e9, 2.1e10", "RPBE": "8.7e7, 6.9e8, 7.3e9, 2.7e10", "fastest_over_slowest": "15, 8.8, 4.7, 3.3"}}, "routes_in_r²SCAN+rVV10": {"barrier for hopping, in the easiest direction": "Routes of this height span the whole plane. On the corrected potential one of them has 2 moves, of 1.7 and 1.7 Å, and advances by (2.6, -1.5) Å."}, "sites_and_saddles_in_r²SCAN+rVV10": {"lowest site": {"nearest_neighbours_A": "3 O at 2.17, 3 Ti at 3.18", "height_over_the_clean_slab's_outermost_atom_A": 1.59, "most_displaced_atom_of_the_slab": "O, by 0.18 Å", "adatom's_Bader_charge_e": 1.44, "adatom's_Hirshfeld_moment_muB": 0.0, "change_in_the_work_function_eV": -1.26, "atoms_around_the_adatom_A": "Sn 0.00 0.00 0.00; O 0.81 1.40 -1.46; O 0.81 -1.40 -1.46; O -1.61 0.00 -1.46; Ti -0.88 1.53 -2.64; Ti 1.76 0.00 -2.64; Ti -0.88 -1.53 -2.64; O 3.44 0.00 -1.57; O -1.72 2.98 -1.57; O -1.72 -2.98 -1.57; N 0.00 0.00 -3.79"}, "saddle of the hop": {"energy_over_the_lowest_site_eV": 0.335, "nearest_neighbours_A": "2 O at 2.09, 1 Ti at 2.96, 1 O at 2.98, 1 O at 3.02, 2 Ti at 3.53", "height_over_the_clean_slab's_outermost_atom_A": 1.68, "most_displaced_atom_of_the_slab": "Ti, by 0.22 Å", "adatom's_Bader_charge_e": 1.4, "adatom's_Hirshfeld_moment_muB": 0.0, "change_in_the_work_function_eV": -1.47, "adatom's_rough_share_of_the_motion_along_the_path": 0.93, "atoms_around_the_adatom_A": "Sn 0.00 0.00 0.00; O 1.21 -0.71 -1.55; O -1.22 0.69 -1.55; Ti -0.46 -0.80 -2.82; O 1.25 2.17 -1.61; O -1.27 -2.20 -1.63; Ti -0.43 2.26 -2.67; Ti 2.18 0.75 -2.67; N 0.43 0.74 -3.88; Ti -3.05 0.74 -2.63; Ti 2.16 -2.27 -2.63"}, "other site 1": {"energy_over_the_lowest_site_eV": 0.032, "nearest_neighbours_A": "3 O at 2.19, 1 Ti at 2.81", "height_over_the_clean_slab's_outermost_atom_A": 1.61, "most_displaced_atom_of_the_slab": "Ti, by 0.28 Å", "adatom's_Bader_charge_e": 1.41, "adatom's_Hirshfeld_moment_muB": 0.0, "change_in_the_work_function_eV": -1.29, "atoms_around_the_adatom_A": "Sn 0.00 0.00 0.00; O -0.80 1.39 -1.49; O -0.80 -1.39 -1.49; O 1.61 0.00 -1.49; Ti 0.00 0.00 -2.81; O -3.42 0.00 -1.58; O 1.71 2.96 -1.58; O 1.71 -2.97 -1.58; Ti -2.59 1.50 -2.55; Ti -2.59 -1.51 -2.55; Ti 0.00 3.00 -2.55; Ti 2.60 1.49 -2.55; Ti 0.00 -3.00 -2.55; Ti 2.60 -1.49 -2.55; N -1.76 0.00 -3.81; N 0.88 1.52 -3.81; N 0.88 -1.52 -3.81"}}, "clean_surface": {"work_function_eV": {"r²SCAN+rVV10": 5.64, "rev-vdW-DF2": 5.91, "RPBE": 5.61}, "top_layer's_d_band_centre_from_the_Fermi_level_eV": {"r²SCAN+rVV10": {"Ti": 0.68}}}, "free_atom": {"moment_muB": {"r²SCAN+rVV10": 2.0, "rev-vdW-DF2": 2.0, "RPBE": 2.0}, "has_fractional_occupations_in": ["rev-vdW-DF2"]}, "run_times": ["r²SCAN+rVV10 relaxation of a clean slab (108 atoms): 578 s on 16 vCPUs (AMD EPYC).", "search for sites and paths on the learned potential PET-MAD-S v1.6.0 (109 atoms): 129 s on 8 vCPUs (AMD EPYC).", "r²SCAN+rVV10 single points that steer the search in the DFT code, 2 runs (109 atoms): 10 to 20 s each on one H100.", "search for sites and paths on the learned potential PET-MAD-S v1.6.0, corrected to the DFT points so far, 3 runs (109 atoms): 111 to 248 s each on 8 vCPUs (AMD EPYC, Intel Xeon).", "r²SCAN+rVV10 points that settle a minimum, and its search for lower states, in the DFT code, 2 runs (109 atoms): 52 to 53 s each on one H100.", "r²SCAN+rVV10 points that settle a saddle, and its search for lower states, in the DFT code (109 atoms): 71 s on one H100.", "r²SCAN+rVV10 single point of a clean slab, with the search for lower states, in the DFT code (108 atoms): 621 s on 16 vCPUs (AMD EPYC).", "r²SCAN+rVV10 states of a free atom in the DFT code (1 atoms): 113 s on 8 vCPUs (AMD EPYC).", "r²SCAN+rVV10 single points for the adatom's vibrations in the DFT code, 2 runs (109 atoms): 28 to 29 s each on one H100.", "rev-vdW-DF2 relaxation of a clean slab, 2 runs (108 atoms): 31 to 286 s each on 16 vCPUs (AMD EPYC).", "rev-vdW-DF2 single point of a clean slab, with the search for lower states, in the DFT code (108 atoms): 261 s on 16 vCPUs (AMD EPYC).", "rev-vdW-DF2 states of a free atom in the DFT code (1 atoms): 86 s on 8 vCPUs (AMD EPYC).", "rev-vdW-DF2 points that settle a minimum, and its search for lower states, in the DFT code, 2 runs (109 atoms): 34 to 46 s each on one H100.", "rev-vdW-DF2 points that settle a saddle, and its search for lower states, in the DFT code (109 atoms): 45 s on one H100.", "RPBE relaxation of a clean slab, 2 runs (108 atoms): 24 to 261 s each on 16 vCPUs (AMD EPYC).", "RPBE single point of a clean slab, with the search for lower states, in the DFT code (108 atoms): 226 s on 16 vCPUs (AMD EPYC).", "RPBE states of a free atom in the DFT code (1 atoms): 86 s on 8 vCPUs (AMD EPYC).", "RPBE points that settle a minimum, and its search for lower states, in the DFT code, 2 runs (109 atoms): 32 to 33 s each on one H100.", "RPBE points that settle a saddle, and its search for lower states, in the DFT code (109 atoms): 35 s on one H100."]}